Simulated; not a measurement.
{"formula": "BaCa6O(PO4)4", "space_group": "R-3m", "property": "elastic stiffness", "method": {"name": "r²SCAN, from the stresses under strains of about 1% with the atoms relaxed, at 0 K", "program": "dft", "known_error": "In our tests of r²SCAN on semiconductors and insulators without moments, the bulk modulus was typically 6% from the measured one (167 crystals), and the shear modulus 4%, mostly too high (57)."}, "notes": ["The constants are the independent ones, in Voigt's notation, with x along a and y in the plane of a and b.", "The first three moduli are a polycrystal's, as Hill's means of Reuss's and Voigt's bounds, and they give the sound speeds and the Debye temperature. The hydrostatic bulk modulus is a single crystal's, in the limit of zero pressure. The minimum conductivity is Cahill's estimate of what vibrations alone would carry in the same solid fully disordered, at high temperature, and isn't the crystal's.", "An elastically stable crystal can still have unstable vibrations.", "The remaining notes are on the crystal's structure and ground state.", "A measured crystal that otherwise matches it is reported with a distortion to a lower symmetry, which the calculated one lacks.", "The gap in r²SCAN is typically 20 to 30% too narrow, by our tests."], "values": {"bulk_modulus_GPa": 99.3, "shear_modulus_GPa": 51.0, "young_modulus_GPa": 131, "poisson_ratio": 0.28, "elastically_stable": true, "elastic_constants_GPa": {"C11": 176, "C12": 74.3, "C13": 58.1, "C33": 163, "C44": 52.2, "C14": -14.3}, "density_g_per_cm3": 3.53, "hydrostatic_bulk_modulus_GPa": 99.0, "bulk_modulus_bounds_GPa": [99.0, 99.6], "shear_modulus_bounds_GPa": [49.3, 52.7], "universal_anisotropy_index": 0.36, "bulk_over_shear_modulus": 1.95, "young_moduli_along_x_y_z_GPa": [130, 130, 136], "linear_compressibilities_along_x_y_z_per_TPa": [3.07, 3.07, 3.95], "longitudinal_sound_speed_km_per_s": 6.89, "transverse_sound_speed_km_per_s": 3.8, "mean_sound_speed_km_per_s": 4.24, "debye_temperature_K": 536, "minimum_lattice_thermal_conductivity_W_per_m_K": 1.5}, "structure": {"cell": {"a": 7.094, "c": 25.054}, "sites": [["Ba", "3a", 0, 0, 0], ["Ca", "18h", 0.1553, 0.8447, 0.4361], ["P", "6c", 0, 0, 0.1334], ["P", "6c", 0, 0, 0.317], ["O", "3b", 0, 0, 0.5], ["O", "6c", 0, 0, 0.1951], ["O", "6c", 0, 0, 0.3792], ["O", "18h", 0.1174, 0.8826, 0.7048], ["O", "18h", 0.1187, 0.8813, 0.1146]], "relaxed_in": "r²SCAN", "starting_structure": "a measured one from the Crystallography Open Database"}, "ground_state": {"method": "r²SCAN", "program": "dft", "energy_above_hull_meV_per_atom": 0, "magnetic_order": "none"}, "notes_on_the_results": {"notes": ["The remaining notes are on the crystal's structure and ground state.", "The crystal's relaxation began in space group C2/m with 28 atoms in the primitive cell, and ended within 0.03 Å of the higher symmetry of space group R-3m."]}, "run_times": {"this_property": ["r²SCAN relaxation in a fixed cell for the elastic constants, 9 runs (28 atoms, 48 k-points): from 8 s (1 step) to 31 s (6 steps) on 16 vCPUs (AMD EPYC), summing to 3.0 min."]}}